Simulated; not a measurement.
{"title": "Selective deposition: HfCl₄ [hafnium tetrachloride] on a layer of the inhibitor PhNMe₂ [N,N-dimethylaniline] on bare Ru(0001)", "layer": {"each_molecule_binds_by": "PhNMe₂ → C₈H₁₀N* + ½ H₂", "molecules_in_the_full_cell": 3, "molecules_per_nm2": 1.9, "note": "The layer is taken as given here, whether or not it would form and last at a process's temperature."}, "notation": "A star marks what is bound to the surface, and an inhibitor's group is written as its formula in square brackets.", "series": [{"series": "Selective deposition: HfCl₄ [hafnium tetrachloride] on a layer of PhNMe₂ [N,N-dimethylaniline] on each surface", "what_changes": "the surface"}, {"series": "Selective deposition: each precursor on a layer of PhNMe₂ [N,N-dimethylaniline] on bare Ru(0001)", "what_changes": "the precursor"}, {"series": "Selective deposition: HfCl₄ [hafnium tetrachloride] on a layer of each inhibitor on bare Ru(0001)", "what_changes": "the inhibitor"}], "method": {"slab": "The slab was cut from the bulk crystal, with 4 atomic layers. The lowest 2 are held at the bulk's places. Its pattern was then repeated in a wider cell. Learned potentials proposed the layer's packing. For this record DFT relaxed all but the 50 held atoms of the slab's 157 (Ru₁₀₀C₂₄H₃₀N₃), in a periodic cell of 13.49 by 13.49 Å at 120° (1.57 nm²) that is 27.5 Å high. Those atoms and that height are the full layer's.", "dft": "Plane-wave PAW DFT, with a cutoff of 510 eV (around which the plane waves fade out), a 2×2 mesh of k-points shifted from Γ by 0.5 and 0.5 of a step, Gaussian smearing of 0.2 eV and a dipole correction. Each gas is one molecule in a box, at the same cutoff. Structures were converged on r²SCAN+rVV10's own forces, to 0.05 eV/Å, or at worst 0.1, unless a doubt says otherwise, by our optimiser, in which a learned potential only chooses the next point. Each energy is then a single point with a search for lower electronic states, magnetic ones included. The values in optB88-vdW and rev-vdW-DF2 are such single points on r²SCAN+rVV10's structures, and not those methods' own minima or saddles.", "search": "The structures were proposed by the potential PET-MAD (PET-MAD-S 1.6, learned from r²SCAN without spin), with D3(BJ) added. For binding, the whole precursor was dropped on the layer from up to 32 starts, and the lowest were briefly annealed with the layer. A reaction's own start counts as bound too, unless the potential's way in to it has a hump that would hinder it. A lower start behind such a hump is noted, or listed as a reaction if it binds by over 1.8 eV. Each search's energies count from the lowest, in DFT, of a few forms of the layer alone, among them any lower one that it had itself made. These reactions were searched, unless a note says otherwise: the sort that is fastest on the clean face and up to two others, at the roomiest places that the layer leaves, and the likeliest of a few sorts of attack on the inhibitor. For each, the precursor was lowered into the layer from up to 32 starts, held with its bonds half made, and annealed. The lowest structures were climbed to saddles, or scanned along those bonds. Where the top was low, the precursor was also drawn back out by stages, to look for a higher point on its way in. DFT then converged the best path's top and its products, but didn't follow the path between them. A saddle has a negative curvature in DFT along the reacting bonds, and may have soft unstable motions besides. Where none was reached, the top is a structure that springs held, without the springs' energy, which can lie above or below the true saddle. Where the way in has a top too, the values are for the one whose free energy at 500 K is estimated to be higher, and each rate takes whichever is higher by its own method and temperature. A second learned potential also annealed some of the best structures, and its structure is used where DFT found that clearly lower. A lower pose or path, or another reaction altogether, may exist.", "states": "All of these are r²SCAN+rVV10's, unless a key names another method. An atom's number is its place in the cell, and a bonded neighbour is any atom within about 1.3 times the sum of the covalent radii, which at a saddle can be a mere contact. Energies count from the surface before the step, with any arriving gas far away. The dipole is the whole cell's, and is positive where its positive end is on top. The room above a site is the mean distance to the inhibitors' nearest heavy atom from points 1.5, 3 and 4.5 Å above it, each counted up to 6 Å. Positions are those of the precursor and the atoms that hold it, with the vacuum along +z.", "rates": "Rates are by transition-state theory, from each named method's energies on r²SCAN+rVV10's structures, with a value for each temperature. The spread is the range of the methods' logarithms. rev-vdW-DF2 and optB88-vdW are close kin, so their agreement shows little. Gases are ideal, with their translation, rigid rotation, symmetry number and spin. Vibrations from the clean face are r²SCAN+rVV10's harmonic ones for the same sort of state without the inhibitor, so they leave out any entropy that crowding takes. Estimated vibrations come from a rule of ours, which turns a gas's rigid motions into soft vibrations and is fitted to calculated ones, so their prefactors are only typical ones. On 919 calculated states, most of them outside that fit, it misses the free energy's thermal part by 12% on average (about 13-fold in a rate at 280 °C), and by far more with bulky ligands, so it's shifted to match a like calculated state where there is one. Every site is taken to cover 0.2 nm², to match the calculated one, to ignore its neighbours and to trap each molecule that strikes it while it's empty. Desorption follows from that by detailed balance. “At once” marks a constant over kT/h, about 10¹³ s⁻¹, where this theory fails and no spread is given. A reaction's rate is how fast an unreacted site is converted for good, if that were its only reaction. A product can fall back until its by-product leaves, or until a further step uses it up, which is assumed to take a second. Only the time that a site spends unreacted is counted, so a rate can exceed that step's. The rate includes the wait for a molecule, so it can't exceed the collisions, and methods that all reach that limit may still differ on the barrier. Tunnelling, other conformers and a weakly bound molecule's free gliding are left out, so the spread isn't the whole error. These are single steps on an ideal face, and not rates of growth."}, "known_errors": ["This method's transition states missed our check against measurements: r²SCAN+rVV10 put 18 of 19, mostly of small molecules on silicon and metals, lower against the gas than experiments do, and was off by 0.38 eV on average (76% of their mean size, or 3.7 decades in a rate at 250 °C), and rev-vdW-DF2 by 0.30 eV (59%). A second check judged r²SCAN+rVV10's mean errors by pass marks that we fixed beforehand. Its measurements are mostly of small molecules, and its desorptions mostly of weakly bound ones, near 200 K. The 55 free-energy barriers to desorption from metals were 22% off, mostly too high, which passes, but is no better than guessing one value for all (rev-vdW-DF2 was 30% off, mostly too low, and misses). Without Au and Ag r²SCAN+rVV10's error is 32%, which would miss. The 31 on bare oxides and graphite were 18% off, which passes (rev-vdW-DF2 was 29% off, and misses). The 20 prefactors of desorption were 1.5 decades off, mostly too high, which only just passes, but is no better than guessing one value for all. The 16 free-energy barriers to a first reaction on metals were 26% off, mostly too low, which misses (rev-vdW-DF2 was 26% off, mostly too low, and misses). The 14 free-energy barriers to a layer's decomposition on metals were 51% off, mostly too high, which misses, and is no better than guessing one value for all (rev-vdW-DF2 was 50% off, and misses). The worst was four times too high, in a perfect layer that left its fragments no free site, and 3 more layers gave no value. The 10 chances that a precursor reacts at a collision were 4.2 decades off, too high in 8, which misses, and is no better than guessing one value for all (rev-vdW-DF2 was 4.0 decades off, too high in 8, and misses). About half of those references are our estimates from the dose that saturates a face, whereas the calculation is for its best site. The 12 chances that H₂ or CH₄ reacts at a collision with a metal were 1.6 decades off, too high in 12, which passes (rev-vdW-DF2 was 1.0 decades off, too high in 10, and passes). The 43 full layers' densities were 27% off, which misses. On metals the outcome was right for 42 of 43 molecules that react on heating, and 18 of 27 that leave whole, which misses. Another 5 of its slowest cases hadn't ended. No rate was checked for a precursor of Mo, Ru or Hf, on a native oxide, or for any precursor on a layer.", "The layer is one packing in a small periodic cell, on an ideal slab, and a missing molecule repeats in every cell. A real layer has a range of gaps, and boundaries and dirt, and can spread aside to make room. A co-reactant can also change it, as by hydrolysing a silane's remaining ligands. So these numbers don't say whether a real film grows. No barrier in a layer has been checked against a measurement.", "Forty cases on layers were searched again, from another seed and with twice the effort. In r²SCAN+rVV10, 76 bound states moved by 0.06 eV on average (5% of the binding), and three were lower by 0.2 to 0.9 eV. 126 reactions' tops moved by 0.15 eV (13% of their mean distance from the gas's level): 12 were lower by 0.2 to 1.3 eV, and 14 higher by 0.2 to 1.0. So the fastest rate at 250 °C moved over a hundredfold on 17 of 75 faces. Both searches share their potentials and their rules for sites, and can miss the same path.", "Outside the rates, energies are electronic ones, extrapolated to no smearing, with no zero-point, thermal or entropy terms and no spin–orbit coupling. They hold for this slab and coverage, and the slab's size wasn't varied for this case.", "These are calculated steps on ideal slabs, and no forecast of whether or where a film grows, even where the methods agree. A rule that we built on such steps called 22 of 50 published cases of selective deposition rightly (44%), where always saying “no selectivity” gets 25."], "on_the_full_layer": {"the_layer_alone": {"room_above_the_roomiest_site_Å": 3.2, "work_function_eV": 2.98, "dipole_e_Å": 1.86}, "binding": {"value": {"quantity": "adsorption energy of the whole precursor, which is negative where it binds", "eV": {"r²SCAN+rVV10": -0.7, "optB88-vdW": -0.69, "rev-vdW-DF2": -0.51}, "agreement": "The slab's 3 methods with dispersion agree on the sign, and span 0.19 eV, or 27% of r²SCAN+rVV10's value."}, "held_by": "no bond or hydrogen bond, going by distances", "shortest_distances_Å": {"its Hf to an inhibitor's C": 2.93}, "height_of_its_Hf_above_the_undisturbed_layer's_highest_heavy_atom_Å": 1.8, "bader_charge_of_the_bound_molecule_e": -0.09}, "reactions": [{"sort": "scission of its Hf–Cl bond", "equation": "HfCl₄ → HfCl₃* + Cl*"}, {"sort": "an attack at the N that anchors the inhibitor, with a ligand going to the face's Ru", "equation": "[C₈H₁₀N]* + HfCl₄ → Cl* + [C₈H₁₀N]HfCl₃*", "outcome": "Its products didn't keep their bonds as DFT relaxed them."}], "rates": {"celsius": [150, 250, 350], "gas_pressure_Pa": 10, "log10_collisions_with_a_site_per_second": [4.2, 4.1, 4.1], "the_whole_molecule": {"vibrations": "estimated", "entropy_of_adsorption_J_per_mol_K_at_250_C_and_1_bar": -164, "desorption": {"log10_prefactor_per_second_at_250_C": 16.5, "arrhenius_activation_energy_eV_at_250_C": {"r²SCAN+rVV10": 0.58, "rev-vdW-DF2": 0.4, "optB88-vdW": 0.58}, "log10_rate_constant_per_second": {"r²SCAN+rVV10": [9.5, 10.9, 11.7], "rev-vdW-DF2": [11.7, 12.6, "at once"], "optB88-vdW": [9.6, 10.9, 11.8], "spread": [2.2, 1.7, null]}}, "log10_share_of_sites_taken_if_it_did_not_react": {"r²SCAN+rVV10": [-5.3, -6.7, -7.7], "rev-vdW-DF2": [-7.6, -8.5, -9.2], "optB88-vdW": [-5.4, -6.8, -7.7], "spread": [2.3, 1.8, 1.5]}}, "reactions": [{"equation": "HfCl₄ → HfCl₃* + Cl*"}]}}, "on_the_layer_with_one_molecule_missing": {"the_layer_alone": {"room_above_the_roomiest_site_Å": 5.1, "work_function_eV": 3.38, "dipole_e_Å": 1.54}, "binding": {"value": {"quantity": "adsorption energy of the whole precursor, which is negative where it binds", "eV": {"r²SCAN+rVV10": -3.31, "optB88-vdW": -2.83, "rev-vdW-DF2": -2.79}, "agreement": "The slab's 3 methods with dispersion agree on the sign, and span 0.52 eV, or 16% of r²SCAN+rVV10's value."}, "held_by": "bonding of its Hf to the face's Ru and bonding of its Cl to the face's Ru", "shortest_distances_Å": {"its Hf to the face's Ru": 2.5, "its Cl to the face's Ru": 2.49}, "height_of_its_Hf_above_the_undisturbed_layer's_highest_heavy_atom_Å": -1.0, "bader_charge_of_the_bound_molecule_e": -0.57}, "reactions": [{"sort": "scission of its Hf–Cl bond", "equation": "HfCl₄ → HfCl₃* + Cl*"}], "not_searched": ["No further reaction was searched, since in the learned potential the precursor reacts freely with the face itself."], "note_on_the_rates": "The bound precursor hardly leaves at these temperatures, so its metal is taken up however slowly it then reacts.", "rates": {"celsius": [150, 250, 350], "gas_pressure_Pa": 10, "log10_collisions_with_a_site_per_second": [4.2, 4.1, 4.1], "the_whole_molecule": {"vibrations": "estimated", "entropy_of_adsorption_J_per_mol_K_at_250_C_and_1_bar": -186, "desorption": {"log10_prefactor_per_second_at_250_C": 17.6, "arrhenius_activation_energy_eV_at_250_C": {"r²SCAN+rVV10": 3.25, "rev-vdW-DF2": 2.72, "optB88-vdW": 2.77}, "log10_rate_constant_per_second": {"r²SCAN+rVV10": [-21.1, -13.7, -8.7], "rev-vdW-DF2": [-14.9, -8.7, -4.5], "optB88-vdW": [-15.4, -9.1, -4.8], "spread": [6.2, 5.0, 4.2]}}, "log10_share_of_sites_taken_if_it_did_not_react": {"r²SCAN+rVV10": [0.0, 0.0, 0.0], "rev-vdW-DF2": [0.0, 0.0, 0.0], "optB88-vdW": [0.0, 0.0, 0.0], "spread": [0.0, 0.0, 0.0]}}, "reactions": [{"equation": "HfCl₄ → HfCl₃* + Cl*"}]}}, "run_times": ["annealing of the layer with the learned potential PET-MAD and D3(BJ), 2 runs (138 to 157 atoms): 305 to 439 s each on 16 vCPUs (AMD EPYC, Intel Xeon).", "search for the precursor's poses on the layer with the learned potential PET-MAD and D3(BJ), 2 runs (143 to 162 atoms): 776 to 827 s each on 16 vCPUs (AMD EPYC).", "search for the precursor's reaction in the layer with the learned potential PET-MAD and D3(BJ), 3 runs (143 to 162 atoms): 3,115 to 3,984 s each on 16 vCPUs (AMD EPYC, Intel Xeon).", "r²SCAN+rVV10 relaxation of a molecule in the DFT code, with the learned potential PET-MAD choosing the steps (5 atoms): 25 s on 8 vCPUs (AMD EPYC).", "r²SCAN+rVV10 single point of a molecule in the DFT code, with a search for lower electronic states (5 atoms): 30 s on 8 vCPUs (AMD EPYC).", "r²SCAN+rVV10 relaxation, with the learned potential PET-MAD choosing the steps, 9 runs (138 to 162 atoms): 102 to 1,468 s each on 16 vCPUs (AMD EPYC, Intel Xeon).", "anneals by molecular dynamics, and relaxations with a learned potential, and not DFT, 6 runs (143 to 162 atoms): 152 to 183 s each on one shared H100.", "r²SCAN+rVV10 single point, with a search for lower electronic states, 9 runs (138 to 162 atoms): 1,199 to 4,472 s each on 16 vCPUs (AMD EPYC, Intel Xeon).", "r²SCAN+rVV10 search for a saddle in the DFT code, with the learned potential PET-MAD choosing the steps, 4 runs (143 to 162 atoms): 444 to 1,397 s each on 16 vCPUs (AMD EPYC, Intel Xeon).", "r²SCAN+rVV10 held relaxation, with the learned potential PET-MAD choosing the steps (162 atoms): 2,156 s on 16 vCPUs (Intel Xeon).", "rev-vdW-DF2 single point, with a search for lower electronic states, 9 runs (138 to 162 atoms): 613 to 2,769 s each on 16 vCPUs (AMD EPYC, Intel Xeon).", "optB88-vdW single point, with a search for lower electronic states, 9 runs (138 to 162 atoms): 523 to 1,323 s each on 16 vCPUs (AMD EPYC, Intel Xeon).", "rev-vdW-DF2 single point of a molecule in the DFT code, with a search for lower electronic states (5 atoms): 24 s on 8 vCPUs (AMD EPYC).", "optB88-vdW single point of a molecule in the DFT code, with a search for lower electronic states (5 atoms): 24 s on 8 vCPUs (AMD EPYC)."]}